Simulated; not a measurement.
{"formula": "TiO2", "space_group": "Pbca", "property": "point defect", "of": {"defect": "Al on Ti's site"}, "method": {"name": "r²SCAN supercell at one k-point, searched from several starting structures in PBEsol, relaxed in VASP, given its energies by single points in our DFT code, corrected for its size, and set against HSE06's band edges", "program": "VASP 6.6.1 for the supercells' structures, with our DFT code for their energies, our DFT code for the band edges and the permittivity, and pydefect 0.10.1 for the correction", "known_error": "Twenty-four acceptors' levels were 0.26 eV from measured ones on average, and mostly too deep; formation energies were 0.5 eV off for Schottky and Frenkel pairs, nearly all in halides, and a like calculation of neutral oxygen vacancies was 0.8 eV off. All those tests but the oxygen vacancies' had VASP's energies for the supercells, and not our DFT code's. The cells weren't relaxed again in our DFT code, which would usually change the energies only slightly."}, "notes": ["Charges from +3 to −1 were calculated, in a supercell of 96 atoms whose images lie 10.7 Å apart. There, at one mean-value k-point, away from Γ, VASP relaxed twelve defect structures with PBEsol, and then, with r²SCAN, the best at each charge that the defect held. A relaxation stops, often at its first step in the second functional, once it is predicted to gain under 4 meV more in the first or 8 meV in the second, and that gain is counted. One that runs out of steps may have up to 50 meV left. The size correction (after Kumagai and Oba) uses a static permittivity of 51 to 78 by axis.", "Only the nearest neighbours are listed, so longer bonds may be left out. In such a compound of Ti, HSE06's gap may be too wide as well as too narrow, and the levels' depths err with it. The edges' error also passes into the formation energies of charged states, and of those with a shallow or localised carrier.", "The remaining notes are on the crystal's structure and ground state.", "The gap in r²SCAN is typically 20 to 30% too narrow, by our tests."], "caution": "Some of these results are doubtful; see the notes after them.", "values": {"host_band_gap_eV": 3.87, "stable_charges": null, "transition_levels": [{"charges": "+2/+1", "above_valence_band_eV": null, "below_conduction_band_eV": null}, {"charges": "+1/-1", "above_valence_band_eV": null, "below_conduction_band_eV": null}], "formation_energy_with_fermi_level_at_valence_band_top_eV": {"+2": null, "+1": null, "-1": 2.61}, "formation_energy_with_fermi_level_in_mid_gap_eV": 0.68, "growth_for_these_energies": {"favours_the_defect": "most", "chemical_potentials_from_elements_at_0_K_eV": {"Al": -6.62, "Ti": -7.76}, "in_equilibrium_with": ["O₂ gas at 1000 K and 1 bar", "solid Al₂O₃ from the Materials Project"]}, "unpaired_electrons": {"+2": null, "+1": 0, "-1": 0}}, "structure": {"cell": {"a": 5.135, "b": 9.189, "c": 5.454}, "sites": [["Ti", "8c", 0.1382, 0.129, 0.0944], ["O", "8c", 0.0353, 0.7302, 0.11], ["O", "8c", 0.1829, 0.5103, 0.3511]], "relaxed_in": "r²SCAN", "starting_structure": "a measured one from the Crystallography Open Database"}, "ground_state": {"method": "r²SCAN", "program": "our DFT code", "energy_above_hull_meV_per_atom": 0, "magnetic_order": "none"}, "notes_on_the_results": {"notes": ["Aligned by the mean electrostatic potential, HSE06's valence-band top lies 0.63 eV below r²SCAN's, and its conduction-band bottom 0.51 eV above r²SCAN's, whose gap is 2.72 eV with the supercell's settings. Unless it is said below, a deep level stays put while those edges move, so its depth changes by that edge's shift.", "The formation energies and levels are from single points in our DFT code with r²SCAN, at the same k-point, on the structures that VASP relaxed: the perfect cell's and the defect's at charges of +3, +2, +1, 0 and −1, and also as the trapped hole distorts it. The elements' energies are our DFT code's too, as the chemical potentials are. The structures, the spins, the orbitals that decide which states count and the relaxation that follows a capture are VASP's. So are r²SCAN's own gap and band edges above.", "At a charge of −1, it has 6 O at 1.90 to 1.94 Å, where Ti had 6 O at 1.86 to 2.06 Å. At a charge of +2, with one unpaired electron and 79% of the atoms' spin on two O, it has 5 O at 1.74 to 1.96 Å, where Ti had 6 O at 1.86 to 2.06 Å (of which 1 O is now 2.57 Å away), and lies 0.5 Å off the site, and one O atom has moved 1.2 Å off its site.", "At a charge of +1 it or the atoms near it can rearrange, but the best such structure that was found misses being stable by 0.28 eV where it comes nearest: it has 6 O at 1.80 to 1.94 Å, where Ti had 6 O at 1.86 to 2.06 Å, and lies 0.3 Å off the site.", "The following capture's numbers are only for information, and aren't settled, since one of its two states is never stable. At a charge of 0 the defect can capture an electron from the conduction-band bottom, which frees 3.28 eV. The atoms then move, by 1.8 amu^½ Å in mass-weighted distance, and give 1.08 eV to phonons, so the emission peaks at 2.20 eV. Of that relaxation, 0.27 eV is the correction for the cell's size, mostly for the ions' polarisation beyond it. The motion and its forces are only those within the cell. By the forces that set off that motion, the phonons' mean energy is 63 meV, and so the Huang–Rhys factor is 17. That makes the band 0.61 eV wide at half its height in the cold, and 0.67 eV at 300 K. The two states' parabolas cross 1.1 eV up, which is the classical barrier to capture without light. Any error in HSE06's gap passes into these energies. This capture is at the level (0/−1), 0.59 eV above the valence-band top and 3.28 eV below the conduction-band bottom. That isn't among the levels above, since the state at a charge of 0 misses being stable by 0.26 eV where it comes nearest. In that state the hole traps itself. 70% of its orbital is on one O. The O's 2 bonds to Ti, of 1.89 to 1.98 Å, lengthen by between 0.18 and 0.21 Å, and its bond to Al, of 1.90 Å, hardly changes.", "The closed shell at a charge of +1 came out unstable beside a stable open one, from whose structure it wasn't started. So a lower form or spin of it may have been missed, and its energy and levels aren't settled.", "These numbers aren't settled, and are only for information. With the Fermi level at the valence-band top, the formation energy came out at 1.19 eV at a charge of +1.", "With the Fermi level at the valence-band top, the formation energy is 2.03 eV at a charge of 0. By these runs that charge is never stable.", "O₂ is taken as no richer than at 1000 K and 1 bar, and all else is at 0 K. With the Fermi level less than 1.26 eV below the conduction-band bottom its energy is below zero, so it would form until it had pushed the Fermi level back.", "Another form of this crystal is 5 meV per atom lower, so this one may be unstable to a distortion that this supercell can't hold.", "With two or more holes, this defect may have a lower structure than the search found, since two O atoms can then bond, and not every pair was tried. So the values that this is likeliest to change aren't given, and the others are for the structures that were found."]}, "run_times": {"this_property": ["Our DFT code, r²SCAN single point, 8 runs: from 10 s (24 atoms, 36 k-points) to 51 s (96 atoms, 1 k-point, spin-polarised, charged cell) on 4 vCPUs, summing to 4.6 min.", "Our DFT code, HSE06 single point with band energies (24 atoms, 54 k-points, bands at 1 k-point): 77 s on 16 vCPUs (AMD EPYC).", "Our DFT code, r²SCAN single point with band energies, 2 runs (24 atoms, 72 k-points): 15 s (bands at 4 k-points) and 37 s (bands at 14 k-points) on 4 vCPUs.", "Our DFT code, r²SCAN DFPT Γ-point phonons, permittivity and Born charges with their ground state (24 atoms, 72 k-points, further k-points of its own for the field's response): 79 s on 16 vCPUs (AMD EPYC).", "pydefect, finite-size charge corrections, 23 runs: 2 to 4 s each on 4 vCPUs, summing to 57 s.", "Its runs, timed or not, include those on the perfect crystal, and any on an element, but not those behind its hull of competing phases."]}}